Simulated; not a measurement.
{"formula": "Ti4Ir5Cu", "space_group": "P4/mmm", "property": "plasma frequency and Fermi velocity", "method": {"name": "r²SCAN", "program": "The DFT code and BoltzTraP2 26.3.1", "known_error": "In our tests on 28 metals, its plasma frequencies missed the measured ones by 13% in the median and were mostly too high, most of all in the magnets Fe and FeSn, at 1.7 and 2.6 times the measured."}, "notes": ["BoltzTraP2 interpolated the bands from 891 irreducible k-points. The sums over the Fermi surface are at 300 K, without spin–orbit coupling. The plasma frequency is Drude's, unscreened. All electrons are taken to have one mean free path λ, which isn't calculated. Correlations that make electrons heavier are left out."], "values": {"plasma_frequency_eV": 3.91, "rms_fermi_velocity_1e5_m_per_s": 3.58, "resistivity_times_mean_free_path_1e-16_ohm_m2": 12.2, "lowest_plasma_frequency_eV": 1.05, "highest_plasma_frequency_eV": 4.73, "resistivity_times_mean_free_path_along_best_axis_1e-16_ohm_m2": 8.36, "resistivity_times_mean_free_path_along_worst_axis_1e-16_ohm_m2": 147}, "structure": {"cell": {"a": 3.156, "c": 14.557}, "sites": [["Ti", "2g", 0, 0, 0.1029], ["Ti", "2g", 0, 0, 0.314], ["Ir", "1c", 0.5, 0.5, 0], ["Ir", "2h", 0.5, 0.5, 0.2031], ["Ir", "2h", 0.5, 0.5, 0.4031], ["Cu", "1b", 0, 0, 0.5]], "relaxed_in": "r²SCAN", "starting_structure": "a calculated one from the Alexandria database"}, "ground_state": {"method": "r²SCAN", "program": "dft", "energy_above_hull_meV_per_atom": 61, "magnetic_order": "none"}, "notes_on_the_results": {"notes": ["The plasma frequency is 4.73 eV in the ab plane and 1.05 along c, with a root mean square of 3.91. On their own k-mesh, these sums have 0.66 states per eV and atom at the Fermi level.", "The resistivity times λ is 8.36 × 10⁻¹⁶ Ω m² in the ab plane and 147 along c, with a harmonic mean of 12.2."]}, "run_times": {"this_property": ["r²SCAN single point with band energies (10 atoms, 324 k-points, bands at 63 k-points): 16 s on 4 vCPUs (AMD EPYC).", "r²SCAN single point with band energies, 6 runs (10 atoms, 324 k-points): from 10 s (bands at 144 k-points) to 43 s (bands at 320 k-points) on 16 vCPUs (AMD EPYC), summing to 1.9 min.", "BoltzTraP2, band interpolation and Boltzmann transport, 4 runs (10 atoms, 9 bands): from 3 s (63 irreducible k-points) to 8 s (891 irreducible k-points) on 4 vCPUs (Intel Xeon), summing to 20 s.", "Together these used 33 vCPU-minutes."]}}